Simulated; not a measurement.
{"formula": "Lu2Ge2O7", "space_group": "Fd-3m", "property": "shifts of the vibrations at Γ with pressure", "method": {"name": "harmonic modes at Γ, from force constants by perturbation theory in r²SCAN, in cells with 2% less and more volume, with the shape and atoms relaxed", "program": "The DFT code, with our own scripts for the modes and their slopes", "known_error": "In our tests on 14 insulators without moments, half of 62 measured slopes, all under 10 cm⁻¹ per GPa, were met within 0.4, and nine in ten within 1.1."}, "notes": ["A Grüneisen parameter is −d ln ν/d ln V, and a slope is that times the frequency over the bulk modulus, both at zero pressure and 0 K.", "In our tests, two codes' Grüneisen parameters differed by up to 0.15 for lines above 170 cm⁻¹, and mostly by up to 0.4 for those from 90 to 150, and none under 90 was compared. For a line near 90 cm⁻¹ that pressure softens fast, they were −5.9 and −4.4.", "Polar modes are taken at their transverse frequencies.", "The remaining notes are on the crystal's structure and ground state.", "The gap in r²SCAN is typically 20 to 30% too narrow, by our tests."], "values": {"highest_mode_slope_cm-1_per_GPa": 5.2, "highest_mode_gruneisen_parameter": 1.51, "least_gruneisen_parameter_of_modes_from_50_cm-1": 0.3, "modes": [{"frequency_cm-1": 52, "symmetry": "T2u", "allowed_in": "neither Raman nor infrared", "gruneisen_parameter": 7.4, "slope_cm-1_per_GPa": 1.7, "kinetic_energy_and_motion": "Lu 100%"}, {"frequency_cm-1": 96, "symmetry": "Eu", "allowed_in": "neither Raman nor infrared", "gruneisen_parameter": 2.2, "slope_cm-1_per_GPa": 0.9, "kinetic_energy_and_motion": "Lu 92%"}, {"frequency_cm-1": 119, "symmetry": "T1u", "allowed_in": "infrared", "gruneisen_parameter": 3.5, "slope_cm-1_per_GPa": 1.8, "kinetic_energy_and_motion": "Lu 49%, Ge 35%, O 16%"}, {"frequency_cm-1": 142, "symmetry": "T1u", "allowed_in": "infrared", "gruneisen_parameter": 0.3, "slope_cm-1_per_GPa": 0.2, "kinetic_energy_and_motion": "Lu 80%"}, {"frequency_cm-1": 213, "symmetry": "T2u", "allowed_in": "neither Raman nor infrared", "gruneisen_parameter": 1.37, "slope_cm-1_per_GPa": 1.3, "kinetic_energy_and_motion": "Ge 89%"}, {"frequency_cm-1": 261, "symmetry": "Eu", "allowed_in": "neither Raman nor infrared", "gruneisen_parameter": 1.1, "slope_cm-1_per_GPa": 1.3, "kinetic_energy_and_motion": "O 48%, Ge 45%"}, {"frequency_cm-1": 262, "symmetry": "A2u", "allowed_in": "neither Raman nor infrared", "gruneisen_parameter": 1.35, "slope_cm-1_per_GPa": 1.6, "kinetic_energy_and_motion": "Lu 94%"}, {"frequency_cm-1": 269, "symmetry": "T1u", "allowed_in": "infrared", "gruneisen_parameter": 1.56, "slope_cm-1_per_GPa": 1.9, "kinetic_energy_and_motion": "Ge 60%, O 38%"}, {"frequency_cm-1": 284, "symmetry": "T1g", "allowed_in": "neither Raman nor infrared", "gruneisen_parameter": 1.53, "slope_cm-1_per_GPa": 1.9, "kinetic_energy_and_motion": "O 100%"}, {"frequency_cm-1": 337, "symmetry": "A2u", "allowed_in": "neither Raman nor infrared", "gruneisen_parameter": 1.75, "slope_cm-1_per_GPa": 2.6, "kinetic_energy_and_motion": "Ge 88%"}, {"frequency_cm-1": 339, "symmetry": "T2u", "allowed_in": "neither Raman nor infrared", "gruneisen_parameter": 1.27, "slope_cm-1_per_GPa": 1.9, "kinetic_energy_and_motion": "O 92%"}, {"frequency_cm-1": 351, "symmetry": "T2g", "allowed_in": "Raman", "gruneisen_parameter": 1.36, "slope_cm-1_per_GPa": 2.1, "kinetic_energy_and_motion": "O 100%"}, {"frequency_cm-1": 397, "symmetry": "Eg", "allowed_in": "Raman", "gruneisen_parameter": 1.32, "slope_cm-1_per_GPa": 2.3, "kinetic_energy_and_motion": "O 100%"}, {"frequency_cm-1": 403, "symmetry": "T1u", "allowed_in": "infrared", "gruneisen_parameter": 1.76, "slope_cm-1_per_GPa": 3.1, "kinetic_energy_and_motion": "Ge 54%, O 41%; stretches Ge–O"}, {"frequency_cm-1": 408, "symmetry": "T1u", "allowed_in": "infrared", "gruneisen_parameter": 0.88, "slope_cm-1_per_GPa": 1.6, "kinetic_energy_and_motion": "O 93%"}, {"frequency_cm-1": 468, "symmetry": "Eu", "allowed_in": "neither Raman nor infrared", "gruneisen_parameter": 1.28, "slope_cm-1_per_GPa": 2.6, "kinetic_energy_and_motion": "O 51%, Ge 47%; stretches Ge–O"}, {"frequency_cm-1": 490, "symmetry": "T1u", "allowed_in": "infrared", "gruneisen_parameter": 1.67, "slope_cm-1_per_GPa": 3.6, "kinetic_energy_and_motion": "O 91%"}, {"frequency_cm-1": 495, "symmetry": "T2g", "allowed_in": "Raman", "gruneisen_parameter": 1.26, "slope_cm-1_per_GPa": 2.8, "kinetic_energy_and_motion": "O 100%"}, {"frequency_cm-1": 539, "symmetry": "T1g", "allowed_in": "neither Raman nor infrared", "gruneisen_parameter": 2.22, "slope_cm-1_per_GPa": 5.3, "kinetic_energy_and_motion": "O 100%; stretches Ge–O"}, {"frequency_cm-1": 562, "symmetry": "A2u", "allowed_in": "neither Raman nor infrared", "gruneisen_parameter": 0.75, "slope_cm-1_per_GPa": 1.9, "kinetic_energy_and_motion": "O 93%"}, {"frequency_cm-1": 570, "symmetry": "A1g", "allowed_in": "Raman", "gruneisen_parameter": 1.07, "slope_cm-1_per_GPa": 2.7, "kinetic_energy_and_motion": "O 100%"}, {"frequency_cm-1": 613, "symmetry": "T2g", "allowed_in": "Raman", "gruneisen_parameter": 1.2, "slope_cm-1_per_GPa": 3.3, "kinetic_energy_and_motion": "O 100%"}, {"frequency_cm-1": 637, "symmetry": "T1u", "allowed_in": "infrared", "gruneisen_parameter": 1.73, "slope_cm-1_per_GPa": 4.9, "kinetic_energy_and_motion": "O 95%; stretches Ge–O"}, {"frequency_cm-1": 733, "symmetry": "T2u", "allowed_in": "neither Raman nor infrared", "gruneisen_parameter": 1.74, "slope_cm-1_per_GPa": 5.7, "kinetic_energy_and_motion": "O 97%; stretches Ge–O"}, {"frequency_cm-1": 783, "symmetry": "T2g", "allowed_in": "Raman", "gruneisen_parameter": 1.51, "slope_cm-1_per_GPa": 5.2, "kinetic_energy_and_motion": "O 100%; stretches Ge–O"}], "bulk_modulus_GPa": 226}, "structure": {"origin_choice": 2, "cell": {"a": 9.815}, "sites": [["Lu", "16c", 0, 0, 0], ["Ge", "16d", 0.5, 0.5, 0.5], ["O", "8a", 0.125, 0.125, 0.125], ["O", "48f", 0.4218, 0.125, 0.125]], "relaxed_in": "r²SCAN", "starting_structure": "a guess, made by putting other elements into another crystal's structure, and relaxing or resizing it with learned potentials"}, "ground_state": {"method": "r²SCAN", "program": "dft", "energy_above_hull_meV_per_atom": 0, "magnetic_order": "none"}, "notes_on_the_results": {"notes": ["A separate calculation of its harmonic spectrum, by frozen waves, found no imaginary mode at its own wavevectors."]}, "run_times": {"this_property": ["r²SCAN relaxation in a fixed cell, 3 runs (22 atoms, 6×6×6 k-mesh): from 9 s (2 steps) to 11 s (3 steps) on 16 vCPUs (AMD EPYC), summing to 30 s.", "r²SCAN DFPT Γ-point phonons with their ground state, 3 runs (22 atoms, 4×4×4 k-mesh): 27 to 69 s each on 16 vCPUs, summing to 2.1 min.", "Together these used 42 vCPU-minutes."]}}